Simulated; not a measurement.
{"formula": "ScPtZn3", "space_group": "P2_1/m", "property": "optical response and colour of a metal", "method": {"name": "r²SCAN", "program": "dft", "known_error": "In our tests on 21 metals, its reflectance near 633 nm missed the measured one by 4 percentage points in the median, but by 19 to 28 in copper, TiN and AuAl₂, and in an earlier test by 38 in VN."}, "notes": ["The spectrum is that of independent particles, without local fields or spin–orbit coupling. The free electrons' damping isn't calculated, but taken as 0.1 eV. The transitions between bands are smeared by 0.1 eV, and their lifetimes, which would smooth peaks and dips, are left out.", "A reflectance is a flat surface's at normal incidence, and the colour is that of its mirror reflection in daylight. They and ε are means over polarisations. The film is free-standing and has that mean ε, and the sunlight is AM1.5G. The sphere is far smaller than the wavelength, and a value for a range is a mean over photon energy.", "The lowest plasmon is taken as the first energy at which ε₁ rises through zero with an ε₂ under 2, or under 5 if that zero is sharp. The strongest peak of energy loss can lie far higher. Over 8 eV ε₁ often grazes zero, so the plasmon can be many eV wide, and another zero could have counted. Its energy hasn't been tested against measurement."], "caution": "The crystal's structure or ground state is in some doubt; see the notes after the results.", "structure": {"cell": {"a": 5.205, "b": 5.116, "c": 5.958, "beta": 91.67}, "sites": [["Sc", "2e", 0.1432, 0.25, 0.1794], ["Pt", "2e", 0.9122, 0.25, 0.6365], ["Zn", "2e", 0.6242, 0.25, 0.9651], ["Zn", "4f", 0.3446, 0.0049, 0.6699]], "relaxed_in": "r²SCAN", "starting_structure": "a calculated one from the Alexandria database"}, "values": {"unscreened_plasma_energy_of_free_electrons_eV": 3.21, "least_unscreened_plasma_energy_over_polarisations_eV": 2.58, "polarisation_of_plasmon_and_onset": "in the direction in which the crystal conducts best", "lowest_plasmon_eV": 12.98, "interband_onset_eV": null, "reflectance_percent": {"450 nm": 52, "550 nm": 55, "633 nm": 62, "650 nm": 63}, "permittivity_at_633_nm": {"ε1": -7.5, "ε2": 24}, "interband_ε2": {"0.5 eV": 24, "0.75 eV": 39, "1 eV": 40, "1.25 eV": 47, "1.5 eV": 42, "2 eV": 22, "3 eV": 14, "5 eV": 9.1}, "plasmonic_quality_−ε1/ε2_at_633_nm": 0.32, "colour_CIELAB": {"L*": 80, "a*": 2, "b*": 3, "C*": 4}, "sunlight_absorbed_by_an_opaque_piece_percent": 40, "daylight_through_a_10_nm_film_percent": 22, "width_of_hyperbolic_range_eV": 0.0, "absorption_of_a_small_sphere_in_water_um2_per_um3": {"400 to 700 nm": 15, "700 to 1350 nm": 3.3}, "mean_interband_ε2_from_800_to_2500_nm": 40}, "ground_state": {"method": "r²SCAN", "program": "dft", "energy_above_hull_meV_per_atom": 36, "magnetic_order": "none"}, "notes_on_the_results": {"notes": ["The free electrons' plasma energy is 3.21 eV (3.8 along c, 3.1 along b and 2.6 along a). The plasmon is given for light polarised in the direction in which the crystal conducts best. That polarisation's ε₁ first rises through zero at 0.51 eV, but with an ε₂ of 43 that is too damped to count as a plasmon. The lowest zero that is sharp, or has little loss, is the plasmon at 12.98 eV.", "Up to 8 eV, the mean ε₂ of the transitions between bands has a local peak of 47 at 1.3 eV. For light polarised in the direction in which the crystal conducts best, the ε₂ of the transitions between bands is already over 1 at 0.3 eV, the lowest energy that is looked at, so no onset is given. A clear window, in which it stays under 1 just above the plasmon, is looked for only where the plasmon lies under 5 eV.", "At 633 nm, by axis, ε is −12 + 28i at 17° from a, −8.0 + 28i along b and −2.5 + 15i at 16° from c. Depending on the polarisation, the reflectance runs from 53 to 67%, a contrast of 14 points.", "The absorption of a small sphere of it in water has no strong, clear peak between 0.5 and 5 eV, but rises to 60 μm² per μm³ by 5 eV. The sphere's plasmon needs ε₁ near −3.5 and a small ε₂.", "From 2.07 eV to 4.31 eV, ε₁ is negative for one polarisation and positive for another, and that is the widest of several such stretches. But to count as hyperbolic it has to be larger in size than ε₂ in both, and no such range is 0.05 eV wide. Within that stretch it comes nearest at 3.72 eV, where ε is −3.4 + 12i nearly perpendicular to the bc plane and 3.1 + 12i at 7° from c.", "The remaining notes are on the crystal's structure and ground state.", "Another structure of this formula, one from Alexandria in space group Pm-3m, lies 19 meV per atom below the crystal."]}, "run_times": {"this_property": ["r²SCAN single point with independent-particle optics (10 atoms, 360 k-points, 180-point k-mesh for the optics, 134 bands, k·p interpolation between the k-points): 2.2 min on 4 vCPUs (Intel Xeon)."]}}